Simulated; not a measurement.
{"formula": "Y5Pd2In4", "space_group": "Pbam", "property": "dilute substitutional solute", "of": {"solute": "P"}, "method": {"name": "r²SCAN supercell, relaxed in a fixed cell and corrected for its strain", "program": "dft", "known_error": "In pure non-magnetic metals, plain r²SCAN missed 22 measured heats of solution by 0.13 eV on average and up to 0.5, 32 changes of volume by 0.6 Å³ and up to 3.8, with transition metals' the worst, and 18 bindings with a vacancy by 0.07 eV and up to 0.2, and all three heats at saturation were 0.3 to 0.7 eV too high; no compound was checked."}, "notes": ["One atom of P took the place of one of Pd or In or Y in a supercell of 88 atoms that repeats every 10.9 Å, and the atoms were relaxed in the fixed cell. Each of six unlike sites was calculated.", "An element's sites are numbered in the order in which the structure lists them."], "caution": "Some of these results are doubtful; see the notes after them.", "structure": {"cell": {"a": 8.063, "b": 18.204, "c": 3.655}, "sites": [["Y", "2a", 0, 0, 0], ["Y", "4g", 0.117, 0.4171, 0], ["Y", "4g", 0.241, 0.2193, 0], ["Pd", "4h", 0.0248, 0.3044, 0.5], ["In", "4h", 0.0786, 0.8497, 0.5], ["In", "4h", 0.2096, 0.5688, 0.5]], "relaxed_in": "r²SCAN", "starting_structure": "a calculated one from the Materials Project"}, "values": {"replaces": "Pd", "heat_of_solution_from_its_element_eV": -1.81, "chemical_potential_of_the_replaced_atom_for_that_heat_from_its_element_eV": -1.51, "heat_of_solution_at_saturation_eV": 1.44, "change_of_volume_Å3_per_solute_atom": 0.0}, "ground_state": {"method": "r²SCAN", "program": "dft", "energy_above_hull_meV_per_atom": 0, "magnetic_order": "none"}, "notes_on_the_results": {"notes": ["Its heat of solution on Pd is −1.81 eV, counted from black P (space group Cmce; measured enthalpies usually start from red P or else from white P, which lies higher), so dissolving it gives off heat. That is for the growth of the host that favours the solute most, with a chemical potential, counted from the element at 0 K, of −1.51 eV for Pd, in equilibrium with solid Y₁₁Pd₄In₉ (structure by analogy) and solid YPd from the Materials Project. The heat would be −1.61 eV on In2, −1.07 eV on In1, 0.05 eV on Y2, 0.47 eV on Y1 and 1.83 eV on Y3, in the growth that favours each. So those differences needn't be site preferences. The P prefers the site of Pd to that of In2 by 0.20 eV where the host is grown poorest in Pd or In, and the site of Pd to that of In2 by 0.36 eV where it is poorest in Y. At saturation the heat on Pd is 1.44 eV, with chemical potentials, counted from the elements at 0 K, of −3.10 eV for P and −1.35 eV for Pd, in equilibrium with solid Y₁₁Pd₄In₉ (structure by analogy), solid YP from the Materials Project and solid YPdIn from the Materials Project. That heat depends on how stable solid Y₁₁Pd₄In₉ really is, for which only a predicted structure was used. The higher the heat at saturation, the less dissolves.", "With the P on Pd, relaxing moves the nearest atoms: 6 Y by 0.03 Å inwards on average; 3 In by 0.18 Å outwards on average. The P ends 0.18 Å off the site, and as nearest neighbours has 6 Y at 2.90 Å and 3 In at 2.91 to 3.59 Å. By the cell's stress and the host's bulk modulus, each atom of P would hardly change the crystal's volume, by 0.0 Å³. This state has no moments, and no run started with one on the solute.", "On In2 the P would change the volume by −10.0 Å³, and has 8 Y at 2.97 to 3.40 Å, 1 Pd at 3.16 Å and 1 In at 3.76 Å. On In1 it would change the volume by −8.2 Å³, and has 2 Pd at 2.95 Å, 8 Y at 2.99 to 3.54 Å and 1 In at 3.82 Å. On Y2 it would change the volume by −6.7 Å³, ends 1.05 Å off the site, and has 2 Pd at 2.49 Å, 2 Y at 2.77 to 2.87 Å and 2 In at 2.82 Å. On Y1 it would change the volume by −6.2 Å³, ends 1.31 Å off the site, and has 4 In at 2.77 to 2.91 Å and 3 Y at 2.89 to 3.01 Å.", "No site between the atoms was calculated. Each cell was relaxed again after the P had been pushed 0.3 Å off its place, so that no symmetry could hold it. That lowered the cell's energy by 0.28 eV for the lone P on Y1, and the results above are for that form. A lower form may still have been missed. Zero-point motion and the entropy of vibrations are left out."]}, "run_times": {"this_property": ["Choice of a supercell: 2 s on 16 vCPUs (Intel Xeon).", "r²SCAN single point, 17 runs: from 26 s (22 atoms, 288 k-points) to 37 min (88 atoms, 72 k-points, spin-polarised) on 16 vCPUs, summing to 1.9 h.", "r²SCAN relaxation in a fixed cell, 21 runs (88 atoms, 8 k-points): from 42 s (4 steps) to 6.9 min (spin-polarised, 5 steps) on 16 vCPUs, summing to 48 min.", "Together these used 44 vCPU-hours.", "Its runs, timed or not, include those on the perfect crystal, but not any shared ones behind its elements' energies and its competing phases."]}}